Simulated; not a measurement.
{"formula": "MnIn3O6", "space_group": "R-3", "property": "electric field gradients and quadrupole couplings", "method": {"name": "r²SCAN+U (U = 1.7 eV on Mn)", "program": "dft", "known_error": "In our tests on 74 crystals, none a known magnet or with a U, 83 quadrupole couplings lay typically 10% from the measured ones, but small ones can be far off, and in four salts with nearly degenerate d orbitals Fe's Mössbauer splittings were mostly 1.6 to 3 times too large."}, "notes": ["The gradients are for atoms at rest. Vzz is the tensor's principal value of largest size. A coupling is the size of eQVzz/h, for the isotope's tabulated quadrupole moment Q (Stone, IAEA, INDC(NDS)-0833, 2021). A site's number counts its element's sites in the structure's order.", "Spin–orbit coupling is left out, which can move the gradients at and beside In. In our tests it moved some heavy elements' by next to nothing, and Bi's in Bi₂Se₃ by over half.", "The gradients are those of the magnetic state, whose order, uneven filling of the orbitals or slight distortion can give a site a gradient or an asymmetry that the structure's symmetry forbids. Where it makes a site's atoms differ, the largest is given. An NQR line leaves out the hyperfine field of that order, which would split it.", "The remaining notes are on the crystal's structure and ground state.", "In our tests on oxides of divalent Mn or Ni, the gap in r²SCAN with a U was mostly too narrow, by up to 1.8 eV.", "r²SCAN+U can choose the wrong magnetic order, or give one to a crystal that really has none."], "caution": "Some of these results are doubtful; see the notes after them.", "values": {"sites": {"Mn1": {"Vzz_1e21_V_per_m2": -0.97, "asymmetry": 0.0, "isotope": "55Mn", "quadrupole_coupling_size_MHz": 7.78, "highest_NQR_line_MHz": 2.33}, "Mn2": {"Vzz_1e21_V_per_m2": 4.02, "asymmetry": 0.0, "isotope": "55Mn", "quadrupole_coupling_size_MHz": 32.1, "highest_NQR_line_MHz": 9.62}, "In": {"Vzz_1e21_V_per_m2": 6.92, "asymmetry": 0.86, "Vzz_axis": "at 82° to its shortest bond (to O)", "isotope": "115In", "quadrupole_coupling_size_MHz": 129, "highest_NQR_line_MHz": 20.2}, "O1": {"Vzz_1e21_V_per_m2": 3.9, "asymmetry": 0.57, "isotope": "17O", "quadrupole_coupling_size_MHz": 2.42, "highest_NQR_line_MHz": 0.686}, "O2": {"Vzz_1e21_V_per_m2": 5.24, "asymmetry": 0.91, "isotope": "17O", "quadrupole_coupling_size_MHz": 3.24, "highest_NQR_line_MHz": 0.869}}}, "structure": {"cell": {"a": 9.092, "c": 10.446}, "sites": [["Mn", "3a", 0, 0, 0], ["Mn", "3b", 0, 0, 0.5], ["In", "18f", 0.0428, 0.268, 0.2053], ["O", "18f", 0.0232, 0.221, 0.4025], ["O", "18f", 0.0311, 0.1801, 0.886]], "relaxed_in": "r²SCAN+U (U = 1.7 eV on Mn)", "starting_structure": "a calculated one from the Alexandria database"}, "ground_state": {"method": "r²SCAN+U", "program": "dft", "energy_above_hull_meV_per_atom": 48, "magnetic_order": "ferromagnetic"}, "notes_on_the_results": {"notes": ["By Löwdin's projections, In's p orbital along the axis of Vzz holds 0.38 electrons, and the two across it 0.39 each on average. These counts move charge from anions to cations, so they compare only between sites with like neighbours, and to about 0.03 electron. In our tests an imbalance of under 0.2 electron followed the gradient poorly.", "Where the asymmetry is near 1, Vzz's sign and axis say little.", "The remaining notes are on the crystal's structure and ground state.", "The electrons with a U may settle in several states, and this is the lowest that a search found in this cell."]}, "run_times": {"this_property": ["r²SCAN+U single point with electric field gradients (20 atoms, 160 k-points, spin-polarised): 21 s on 16 vCPUs (AMD EPYC).", "r²SCAN+U single point (20 atoms, 160 k-points, spin-polarised): 30 s on 16 vCPUs (AMD EPYC).", "Together these used 14 vCPU-minutes."]}}